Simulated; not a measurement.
{"formula": "Sr2ZnBiN", "space_group": "P2_1/m", "property": "large polarons", "method": {"name": "r²SCAN+rVV10, by Fröhlich's model and Feynman's solution of it, from the band masses, the Born charges and the vibrations at Γ, with the response to a field in r²SCAN", "program": "dft", "known_error": "In our tests on six simple semiconductors and halides, the electrons' coupling lay within 20% of the value that follows from measurements in five (listed by Devreese, arXiv:cond-mat/0004497) and was half of it in CuCl (whose measured phonon we took from memory), and holes, edges of d or f bands and compounds of Pb, Bi or Po weren't tested."}, "notes": ["Spin–orbit coupling is left out. Where an edge is made of the levels of Bi, other than s levels, it can change that carrier's mass severalfold, and the other values change with the mass.", "Masses are in electron masses, at the polar phonons' energy from each band edge, and α is the Fröhlich coupling. The model leaves out short-range forces, which can trap a carrier whatever its α.", "Here k is in the reciprocal vectors of the cell that is given.", "The remaining notes are on the crystal's structure and ground state.", "Without spin–orbit coupling, the gap in r²SCAN+rVV10 of a compound of Pb, Bi or Po can be far wider than the real one, as it is in PbTe and Bi₂Te₃.", "With spin–orbit coupling a gap in r²SCAN+rVV10 is usually too narrow, so it needn't be nearer the real one than the gap without."], "caution": "Some of these results are doubtful; see the notes after them.", "values": {"electron_frohlich_coupling": 0.996, "electron_polaron_binding_meV": 31, "electron_polaron_mass_m_e": 0.89, "hole_frohlich_coupling": 0.575, "hole_polaron_binding_meV": 18, "hole_polaron_mass_m_e": 0.15, "mean_longitudinal_polar_phonon_meV": 30}, "structure": {"cell": {"a": 7.15, "b": 4.231, "c": 8.881, "beta": 108.7}, "sites": [["Sr", "2e", 0.1925, 0.25, 0.3654], ["Sr", "2e", 0.1936, 0.25, 0.969], ["Zn", "2e", 0.555, 0.25, 0.7622], ["Bi", "2e", 0.686, 0.25, 0.303], ["N", "2e", 0.834, 0.25, 0.8332]], "relaxed_in": "r²SCAN+rVV10", "starting_structure": "a guess, made by putting other elements into another crystal's structure, and relaxing or resizing it with learned potentials"}, "ground_state": {"method": "r²SCAN+rVV10", "program": "dft", "energy_above_hull_meV_per_atom": 0, "magnetic_order": "none"}, "notes_on_the_results": {"notes": ["ε∞ is 9.49 and ε₀ is 18.8, and 1/ε∞ − 1/ε₀, as a mean over directions, is 0.0527. The longitudinal polar modes that screen most lie between 14 and 77 meV. One mean stands for them only roughly.", "Electrons, at a point near k = (0.33, 0.5, −0.24): the conductivity mass is 0.74, and α uses ⟨√m⟩² = 0.72, over 2 bands. Summed over the polar modes, α is 1.00, and with a mean phonon of 30 meV the length √(ħ/2mω) is 13.2 Å. The polaron is bound by 30.5 meV, and its mass is 0.89. By direction and band, the masses run from about 0.36 to 1.4 or more, so one mass stands for them only roughly. Another valley at Γ, 0.12 eV further from the gap, is left out.", "Holes, at Γ: the conductivity mass is 0.13, and α uses ⟨√m⟩² = 0.22. Summed over the polar modes, α is 0.58, and with a mean phonon of 30 meV the length √(ħ/2mω) is 23.7 Å. The polaron is bound by 17.6 meV, and its mass is 0.15. With the band's anisotropy, the coupling is taken to add to the polaron's mass as α = 0.92 would in a round band. By direction and band, the masses run from about 0.044 to 0.92 or more, so one mass stands for them only roughly.", "With so narrow a calculated gap, ε∞ and a light band's mass can be far off, and the polarons' values with them."]}, "run_times": {"this_property": ["r²SCAN+rVV10 finite-difference Γ-point phonons with their ground state (10 atoms, 144 k-points): 1.7 min on 16 vCPUs (AMD EPYC).", "r²SCAN DFPT permittivity and Born charges with their ground state (10 atoms, 144 k-points, 686-point k-mesh for the density and further k-points of its own for the field's response): 3.5 min on 16 vCPUs (AMD EPYC).", "r²SCAN+rVV10 single point with band energies, 2 runs (10 atoms, 96 k-points): 10 s (bands at 197 k-points) and 11 s (bands at 105 k-points) on 16 vCPUs (AMD EPYC).", "r²SCAN+rVV10 single point with band energies, 3 runs (10 atoms, 96 k-points): from 12 s (bands at 1 k-point) to 14 s (bands at 5 k-points) on 4 vCPUs (Intel Xeon), summing to 39 s.", "Together these used 92 vCPU-minutes."]}}